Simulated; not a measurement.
{"material": "amorphous SiO₂/largely crystalline HfO₂ with an oxide layer of 50% Ce and 50% Te", "family": "dipole layers between amorphous silica and largely crystalline hafnia", "design": {"dopant": "Ce", "codopant": "Te", "share": 50}, "added_cations_1e14_per_cm2": {"Ce": 3.63, "Te": 3.63}, "method": "Learned potentials made this structure. NEP89 quenched the two films, and PET-MAD relaxed them, and then, with every mass set to 25 u, melted the middle of the stack at 5000 K, held it at 3200 K for 4.5 ps, cooled it to 1400 K in 9 ps and then to 100 K, and relaxed it. r²SCAN at 500 eV (PAW, Γ point, dipole correction) then relaxed it for up to 12 steps, towards 0.12 eV/Å. Atoms tagged 0 stayed where the potentials put them, and those tagged 2 moved as one body. The undoped stacks' and crystalline oxides' values were calculated beforehand in the DFT code, with the same PAW files. A threshold shift is the vacuum step of a blank, which is the same stack with a layer of HfO₂, less this stack's.", "check_against_measurements": "This method missed its check: for six elements, differences between mean shifts were 0.32 V off, where 0.25 was allowed and predicting no change gives 0.44. That supports a large change's direction, and not its size. The other quantities are unchecked. No measured shift was compared for Ce. No measured shift was compared for Te.", "limits": "There is no silicon channel, gate metal or fixed charge, and the layer was put at the interface by hand. The potentials have no explicit long-range electrostatics. PET-MAD's energies favour large dipoles more than r²SCAN's do, so it probably exaggerates differences between layers. The slab's free faces can set its gap. The melt's height is fixed by an assumed volume for each oxide, which the added thickness mostly repeats.", "note": "This is one small glass. Its step scatters from glass to glass by 0.6 to 1.2 V, depending on the layer, so only the mean of many is a prediction. A state's shares are as the DFT code divides it among the atoms, and another division would give other shares.", "zero_of_the_shifts": "The blank only adds HfO₂ to HfO₂, which should shift nothing, yet its vacuum step lies 0.26 ± 0.05 V from that of the stack with no layer, for an unknown cause. So the zero of these shifts is unsure by about that much, and those from the blank were mostly more negative than the measured ones.", "threshold_shift_of_all_cells_V": {"mean": -0.607, "standard_error": 0.07, "cells": 121, "mean_from_the_stack_with_no_layer": -0.352}, "r2SCAN": {"vacuum_step_hafnia_less_silica_eV": -0.765, "slab_gap_eV": 1.087, "highest_filled_state_shares": {"O": 0.95, "Si": 0.0, "Hf": 0.05, "Ce": 0.0, "Te": 0.0}, "lowest_empty_state_shares": {"O": 0.05, "Si": 0.0, "Hf": 0.0, "Ce": 0.95, "Te": 0.0}, "threshold_shift_V": -0.526, "largest_force_left_eV_per_angstrom": 0.091, "dopants": {"Ce": {"effective_coordination_number": 5.1, "oxygen_bond_angstrom": 2.242, "share_of_its_oxygens_on_Si": 0.41, "share_of_its_oxygens_on_Hf": 0.59}, "Te": {"effective_coordination_number": 3.37, "oxygen_bond_angstrom": 1.927, "share_of_its_oxygens_on_Si": 0.6, "share_of_its_oxygens_on_Hf": 0.27}}, "Si_O_Si_bridges": 39, "oxygens_on_one_Si": 19, "O_O_bonds": 0}, "structure_from_the_learned_potentials": {"cell_angstrom": [10.5, 10.5, 30.0], "elements": "O Si O Si O O O Si Si Si Si O O O O O O O Si O O O O O O O O Si Si O O O Si Si Si Si O O O O O Si O Si Si O O Si O O O Si Si Si O O Si O O O O O O O O O O Si Si O O Si O O O Hf Hf O O O O Hf Hf O O Hf O O O Hf Hf O Hf O O O O O O Hf Hf Hf O Hf Hf O O O O O O O O O Hf Hf Hf O O O O Hf Hf O O O Hf O O Hf O Hf Hf O Hf O O O O Hf O O O O O O O O O O O O Ce O O O Te Ce Te O Ce Ce O Te O O O Te", "tags": "000111001000100001110011001000101100001100001110000111111100111110111110122111221122221221111121112222111211111111122221222222111121212122122222111111111111111111111111", "positions_angstrom": [[5.39, 8.342, 5.903], [2.246, 3.444, 5.987], [2.34, 6.485, 7.971], [9.954, 9.959, 11.985], [9.122, 5.201, 10.734], [1.186, 9.935, 11.655], [1.194, 2.421, 5.27], [0.856, 8.887, 6.486], [8.007, 4.242, 10.073], [4.861, 2.137, 6.602], [2.404, 6.354, 6.342], [0.125, 1.775, 7.595], [9.665, 9.268, 10.485], [1.341, 10.381, 6.048], [5.27, 7.155, 8.219], [6.27, 3.005, 6.614], [5.158, 4.375, 8.462], [3.151, 3.78, 10.069], [4.199, 0.155, 16.067], [5.858, 5.301, 18.629], [3.773, 2.955, 5.695], [7.704, 4.504, 8.497], [7.544, 0.244, 10.328], [3.784, 6.07, 11.119], [3.962, 6.274, 5.973], [1.108, 8.76, 8.083], [2.558, 8.096, 10.078], [6.443, 4.4, 7.466], [5.823, 9.786, 6.517], [7.312, 9.922, 5.928], [3.38, 10.497, 14.682], [1.628, 7.661, 5.747], [6.417, 5.884, 17.213], [6.139, 3.181, 11.889], [0.986, 2.712, 8.575], [5.941, 8.342, 9.074], [6.418, 5.698, 6.474], [5.719, 9.681, 8.146], [0.119, 6.399, 15.949], [0.034, 9.559, 13.601], [4.353, 1.982, 8.153], [0.433, 1.247, 6.091], [5.031, 0.62, 6.043], [8.786, 10.09, 6.481], [8.219, 1.46, 11.144], [5.144, 8.337, 10.471], [3.553, 8.339, 12.505], [1.553, 7.498, 8.985], [9.752, 8.802, 6.218], [9.444, 0.815, 5.629], [1.853, 4.984, 5.652], [2.888, 4.738, 11.402], [0.143, 5.186, 10.223], [3.782, 7.686, 11.072], [0.96, 4.172, 14.609], [3.914, 9.715, 17.372], [0.238, 5.705, 14.484], [5.201, 2.556, 10.676], [0.121, 3.906, 9.222], [8.699, 10.322, 8.096], [7.532, 8.258, 9.322], [8.064, 5.834, 17.438], [7.318, 2.627, 18.377], [0.336, 6.641, 9.562], [1.001, 6.729, 13.531], [2.088, 3.343, 7.586], [1.446, 1.663, 9.744], [8.408, 9.618, 9.535], [4.466, 3.175, 9.32], [6.765, 4.466, 11.111], [7.2, 2.018, 12.271], [5.295, 6.881, 6.617], [8.565, 1.324, 20.538], [7.722, 0.582, 24.726], [7.394, 9.332, 22.913], [5.205, 5.881, 20.43], [6.748, 2.334, 20.351], [0.889, 7.52, 21.033], [10.163, 0.587, 24.675], [4.866, 9.338, 22.717], [0.117, 5.467, 18.785], [6.658, 0.643, 17.748], [1.032, 4.082, 23.202], [2.471, 4.08, 24.728], [4.913, 7.586, 24.675], [8.868, 5.832, 24.302], [10.207, 2.48, 18.484], [7.722, 4.082, 24.73], [2.145, 2.332, 22.914], [10.357, 2.27, 20.505], [3.63, 7.512, 17.532], [3.808, 3.997, 15.42], [8.799, 3.968, 18.113], [0.832, 0.584, 21.021], [2.472, 0.581, 24.728], [5.721, 3.589, 13.415], [8.539, 0.28, 17.734], [5.245, 1.47, 19.077], [7.394, 2.333, 22.915], [3.617, 5.831, 24.303], [3.618, 9.33, 24.302], [6.282, 4.083, 23.203], [1.381, 0.307, 18.233], [9.849, 5.816, 20.67], [3.207, 1.118, 18.592], [2.144, 9.332, 22.913], [0.777, 4.119, 21.016], [6.188, 7.666, 21.141], [8.696, 7.262, 20.048], [5.575, 7.224, 16.915], [2.381, 1.74, 12.43], [6.146, 4.091, 21.083], [8.767, 4.09, 20.183], [10.367, 9.315, 16.246], [2.108, 4.698, 19.223], [1.031, 0.582, 23.202], [8.868, 2.332, 24.304], [10.163, 4.087, 24.672], [10.117, 2.339, 22.718], [4.276, 7.651, 19.524], [7.723, 7.582, 24.727], [1.032, 7.582, 23.2], [8.868, 9.332, 24.302], [2.472, 7.58, 24.726], [10.116, 9.341, 22.716], [10.116, 5.841, 22.717], [5.062, 9.282, 20.458], [0.735, 1.806, 15.418], [2.407, 2.777, 19.17], [1.39, 9.234, 19.998], [2.144, 5.83, 22.913], [10.322, 0.792, 17.04], [6.282, 7.582, 23.202], [8.866, 0.771, 15.122], [6.281, 0.581, 23.201], [6.265, 0.441, 21.161], [7.395, 5.831, 22.916], [10.163, 7.587, 24.673], [3.408, 5.216, 20.518], [3.617, 2.331, 24.304], [4.867, 2.338, 22.719], [4.912, 4.086, 24.675], [4.913, 0.583, 24.674], [4.866, 5.84, 22.718], [6.226, 4.941, 15.833], [10.02, 9.296, 19.259], [2.948, 5.663, 17.755], [9.29, 5.045, 14.061], [9.667, 1.085, 11.776], [3.267, 10.149, 20.107], [9.123, 3.243, 16.225], [6.537, 9.548, 19.033], [10.15, 7.516, 17.642], [8.4, 9.597, 12.701], [8.425, 2.684, 10.114], [3.306, 4.228, 12.861], [4.916, 5.063, 14.39], [2.124, 8.553, 14.086], [2.46, 0.614, 10.963], [1.277, 4.962, 11.341], [2.655, 2.444, 14.52], [8.349, 9.432, 20.484], [1.667, 8.052, 18.347], [9.751, 3.088, 14.485], [3.05, 7.622, 15.572], [5.816, 0.309, 15.983], [3.573, 1.598, 16.615], [8.841, 9.488, 14.614]]}, "structure_after_r2SCAN": {"cell_angstrom": [10.5, 10.5, 30.0], "elements": "O Si O Si O O O Si Si Si Si O O O O O O O Si O O O O O O O O Si Si O O O Si Si Si Si O O O O O Si O Si Si O O Si O O O Si Si Si O O Si O O O O O O O O O O Si Si O O Si O O O Hf Hf O O O O Hf Hf O O Hf O O O Hf Hf O Hf O O O O O O Hf Hf Hf O Hf Hf O O O O O O O O O Hf Hf Hf O O O O Hf Hf O O O Hf O O Hf O Hf Hf O Hf O O O O Hf O O O O O O O O O O O O Ce O O O Te Ce Te O Ce Ce O Te O O O Te", "tags": "000111001000100001110011001000101100001100001110000111111100111110111110122111221122221221111121112222111211111111122221222222111121212122122222111111111111111111111111", "positions_angstrom": [[5.39, 8.342, 5.903], [2.246, 3.444, 5.987], [2.34, 6.485, 7.971], [9.864, 9.96, 11.964], [9.11, 5.213, 10.72], [1.14, 9.939, 11.677], [1.194, 2.421, 5.27], [0.856, 8.887, 6.486], [7.99, 4.252, 10.075], [4.861, 2.137, 6.602], [2.404, 6.354, 6.342], [0.125, 1.775, 7.595], [9.647, 9.25, 10.47], [1.341, 10.381, 6.048], [5.27, 7.155, 8.219], [6.27, 3.005, 6.614], [5.158, 4.375, 8.462], [3.118, 3.741, 10.032], [3.928, 0.105, 15.88], [5.57, 5.287, 18.51], [3.773, 2.955, 5.695], [7.704, 4.504, 8.497], [7.516, 0.251, 10.286], [3.831, 6.014, 11.023], [3.962, 6.274, 5.973], [1.108, 8.76, 8.083], [2.557, 8.076, 10.085], [6.443, 4.4, 7.466], [5.823, 9.786, 6.517], [7.312, 9.922, 5.928], [3.114, 10.458, 14.498], [1.628, 7.661, 5.747], [6.128, 5.875, 17.104], [6.108, 3.188, 11.878], [0.986, 2.712, 8.575], [5.941, 8.342, 9.074], [6.418, 5.698, 6.474], [5.719, 9.681, 8.146], [-0.237, 6.446, 15.744], [-0.137, 9.532, 13.563], [4.353, 1.982, 8.153], [0.433, 1.247, 6.091], [5.031, 0.62, 6.043], [8.786, 10.09, 6.481], [8.176, 1.46, 11.124], [5.148, 8.331, 10.472], [3.534, 8.198, 12.507], [1.553, 7.498, 8.985], [9.752, 8.802, 6.218], [9.444, 0.815, 5.629], [1.853, 4.984, 5.652], [2.87, 4.734, 11.333], [0.121, 5.211, 10.186], [3.799, 7.637, 11.048], [0.694, 4.207, 14.482], [3.603, 9.686, 17.188], [-0.064, 5.726, 14.306], [5.182, 2.558, 10.663], [0.121, 3.906, 9.222], [8.699, 10.322, 8.096], [7.53, 8.249, 9.305], [7.774, 5.863, 17.331], [6.981, 2.615, 18.228], [0.298, 6.658, 9.507], [0.687, 6.74, 13.336], [2.088, 3.343, 7.586], [1.436, 1.62, 9.714], [8.394, 9.614, 9.521], [4.46, 3.17, 9.306], [6.748, 4.469, 11.111], [7.166, 2.022, 12.261], [5.295, 6.881, 6.617], [8.182, 1.277, 20.367], [7.335, 0.573, 24.562], [7.007, 9.323, 22.749], [4.847, 5.867, 20.292], [6.37, 2.318, 20.197], [0.499, 7.502, 20.855], [9.776, 0.578, 24.511], [4.479, 9.329, 22.552], [-0.252, 5.455, 18.617], [6.331, 0.634, 17.598], [0.645, 4.073, 23.038], [2.084, 4.072, 24.564], [4.526, 7.577, 24.511], [8.481, 5.823, 24.138], [9.867, 2.471, 18.35], [7.335, 4.073, 24.566], [1.758, 2.323, 22.75], [9.949, 2.264, 20.381], [3.299, 7.471, 17.402], [3.596, 4.066, 15.328], [8.46, 3.962, 17.971], [0.44, 0.578, 20.848], [2.085, 0.572, 24.564], [5.629, 3.598, 13.379], [8.203, 0.277, 17.574], [4.9, 1.45, 18.911], [7.007, 2.324, 22.75], [3.23, 5.822, 24.139], [3.231, 9.321, 24.137], [5.895, 4.074, 23.039], [1.048, 0.29, 18.069], [9.491, 5.805, 20.519], [2.884, 1.079, 18.409], [1.757, 9.323, 22.749], [0.427, 4.104, 20.84], [5.849, 7.676, 20.976], [8.337, 7.246, 19.911], [5.252, 7.181, 16.767], [2.166, 1.836, 12.398], [5.782, 4.076, 20.922], [8.422, 4.049, 20.045], [10.04, 9.32, 16.142], [1.75, 4.66, 19.068], [0.644, 0.573, 23.038], [8.481, 2.323, 24.139], [9.776, 4.078, 24.508], [9.73, 2.33, 22.554], [3.924, 7.626, 19.389], [7.336, 7.573, 24.563], [0.645, 7.573, 23.036], [8.48, 9.323, 24.138], [2.085, 7.571, 24.562], [9.729, 9.332, 22.552], [9.729, 5.832, 22.552], [4.706, 9.274, 20.315], [0.488, 1.854, 15.352], [2.121, 2.769, 18.911], [1.034, 9.238, 19.856], [1.757, 5.821, 22.749], [9.991, 0.82, 16.918], [5.895, 7.573, 23.038], [8.649, 0.764, 14.994], [5.894, 0.572, 23.037], [5.89, 0.423, 20.999], [7.008, 5.822, 22.752], [9.776, 7.578, 24.508], [3.067, 5.164, 20.343], [3.23, 2.322, 24.14], [4.48, 2.329, 22.555], [4.525, 4.077, 24.51], [4.526, 0.574, 24.51], [4.479, 5.832, 22.554], [6.016, 4.889, 15.754], [9.664, 9.263, 19.101], [2.578, 5.654, 17.61], [9.016, 5.014, 13.874], [9.633, 1.089, 11.738], [2.916, 10.134, 19.931], [8.838, 3.285, 16.07], [6.214, 9.539, 18.895], [9.839, 7.506, 17.504], [8.272, 9.637, 12.598], [8.399, 2.694, 10.113], [3.227, 4.241, 12.816], [4.763, 5.063, 14.29], [1.929, 8.494, 13.909], [2.394, 0.652, 11.016], [1.28, 5.019, 11.276], [2.401, 2.51, 14.5], [7.985, 9.402, 20.35], [1.339, 8.054, 18.212], [9.496, 3.106, 14.352], [2.726, 7.545, 15.457], [5.542, 0.275, 15.81], [3.31, 1.561, 16.425], [8.629, 9.477, 14.513]]}, "run_times": ["melt and quench of 2 cells with the learned potential PET-MAD, 64 runs (168 atoms): 3,313 to 7,117 s each on 4 vCPUs (AMD EPYC).", "r²SCAN relaxation, 127 runs (168 atoms): 425 to 18,325 s each on 16 vCPUs (AMD EPYC, Intel Xeon).", "HSE06 single point, 4 runs (168 atoms): 764 to 3,109 s each on 16 vCPUs (AMD EPYC, Intel Xeon)."]}